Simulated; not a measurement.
{"material": "amorphous Ta₆₆Bi₂₁Si₁₃ oxide", "family": "optical oxide films and glasses", "design": {"base": "Ta", "second": "Bi", "second_percent": 21, "third": "Si", "third_percent": 13, "fourth": null, "fourth_percent": 0}, "nominal_atomic_percent": {"Bi": 6.51, "O": 68.99, "Si": 4.03, "Ta": 20.47}, "method": "The learned potential PET-MAD-S 1.6 cooled 6 melts of about 100 atoms (starting temperature 4000 to 4500 K) at 87 to 98 K/ps, with its pressure corrected to DFT's, to 45% of their starting temperature, and then to 300 K in a few ps. r²SCAN+rVV10 then relaxed each glass's atoms and volume at 0 K. Springs kept the hot anions from pairing. So fast a quench leaves more disorder than a real glass has, and the composition may really crystallise or unmix. VASP then calculated the cells in r²SCAN+rVV10 at one k-point, without spin. A cell counts as relaxed if no force is over 0.15 eV/Å. A learned potential proposes how the ions follow a strain or a field, and directions in which it slides are pinned. That can leave one cell's modulus a fifth too high. The moduli are Voigt's averages, an upper bound. Neighbours are counted within 1.32 times the cation's usual distance to its three nearest anions, and their means are over the cations. The mean bond length averages each kind of bond's median. The formation energy is from the elements' crystals and molecules, whose runs had their own cutoff and k-meshes, with no correction. The electrons' responses are plain r²SCAN's. ε∞ and the Born charges are from our DFT code, by perturbation theory on a 3×3×3 mesh, and the ions' part of κ from its r²SCAN+rVV10 forces at one k-point. For the charges and the ions' part, our DFT code first relaxed each cell's atoms and volume again, in r²SCAN+rVV10. ε∞, the other values and any relaxed structure shown are of the cells as VASP had relaxed them. The spectrum is VASP's, of independent electrons on a 2×2×2 mesh, with the empty bands raised by HSE06's shift. Tauc's line is fitted where α is 30,000 to 200,000 per cm, and no gap is given where it ends well below the cells' lowest transitions. The index is at 633 nm, from our DFT code's ε∞, with that spectrum's dispersion.", "check_against_measurements": {"summary": "Against measurements on dense films and bulk glasses of oxides and oxynitrides, this method's mean error, and its root-mean-square error in a change, were: density 1% low and 5% (45 cases); Young's modulus 18% low and 21% (29 cases); index 1% high and 3% (34 cases); dielectric constant κ 3% low and 37% (76 cases); Tauc gap 13% low and 23% (31 cases, and 1 with no value). Over amorphous materials of all sorts, they were 1% high and 2% for 50 bond lengths, and 1% high and 13% for 53 coordination numbers. No formation energy or thermal conductivity was compared. Those cases had ε∞, the Born charges and the forces from VASP, so the index and κ with our DFT code's haven't been compared with measurements.", "properties": {"density": {"bar": "met", "least_change_taken_as_resolved": "12%"}, "Young's modulus": {"bar": "missed, with an error in a change of 21% (23% among films), against a bar of 11% and 64% for predicting no change", "least_change_taken_as_resolved": "26%"}, "refractive index": {"bar": "missed, with an error in a change of 4.1% among films, against a bar of 3.5% and 19% for predicting no change", "least_change_taken_as_resolved": "7%"}, "dielectric constant κ": {"bar": "missed, with an error in a change of 37% (45% among films), against a bar of 15% and 90% for predicting no change", "least_change_taken_as_resolved": "57%"}, "Tauc gap": {"bar": "missed, with an error in a change of 23%, against a bar of 9% and 39% for predicting no change", "least_change_taken_as_resolved": "26%"}, "mean bond length": {"bar": "missed, with an error in a change of 2.7% among films, against a bar of 2% and 22% for predicting no change", "least_change_taken_as_resolved": "4%"}, "mean coordination number": {"bar": "missed, with an error in a change of 13% (15% among films), against a bar of 10% and 69% for predicting no change", "least_change_taken_as_resolved": "17%"}}}, "density_g_per_cm3": {"mean": 7.153, "standard_error": 0.135, "cells": 6}, "youngs_modulus_gpa": {"mean": 76.237, "standard_error": 6.077, "cells": 6}, "refractive_index": {"mean": 2.093, "standard_error": 0.027, "cells": 4}, "static_dielectric_constant": {"mean": 20.232, "standard_error": 1.517, "cells": 4}, "tauc_gap_ev": {"mean": 4.493, "standard_error": 0.071, "cells": 4}, "mean_coordination": {"mean": 5.403, "standard_error": 0.065, "cells": 6}, "mean_bond_length_angstrom": {"mean": 2.001, "standard_error": 0.008, "cells": 6}, "formation_energy_ev_per_atom": {"mean": -2.758, "standard_error": 0.01, "cells": 6}, "reuss_lower_bound_on_youngs_modulus_gpa": 67.038, "neighbours": {"Bi": {"O": {"number": 5.462, "median_distance_angstrom": 2.305}}, "O": {"Bi": {"number": 0.514, "median_distance_angstrom": 2.305}, "Si": {"number": 0.232, "median_distance_angstrom": 1.628}, "Ta": {"number": 1.681, "median_distance_angstrom": 1.959}}, "Si": {"O": {"number": 4.0, "median_distance_angstrom": 1.628}}, "Ta": {"O": {"number": 5.659, "median_distance_angstrom": 1.959}}}, "spectrum": {"note": "Near and below the gap it includes the defect states that so fast a quench leaves.", "photon_energy_ev": [3.5, 4.0, 4.5, 5.0, 5.5, 6.0, 6.5, 7.0, 7.5], "epsilon_2": [0.0, 0.0, 0.051, 0.623, 2.17, 4.397, 5.587, 5.837, 5.304]}, "notes_on_the_results": {"remarks": ["HSE06's highest filled and lowest empty levels at Γ, which may be a defect's, lie 4.78, 4.57, 4.22, 4.34 eV apart in the cells. It puts the six levels on each side of the gap 0.98 eV further apart, on average, than r²SCAN does.", "Tauc's line is fitted to the cells' mean r²SCAN spectrum of independent electrons, raised by that much, where α is 30,000 to 200,000 cm⁻¹. α first reaches 10,000 cm⁻¹ at 4.65 eV and 100,000 cm⁻¹ at 5.20 eV.", "The cells' own indices are 2.026, 2.074, 2.117, 2.151, and those cells' mean density is 7.211 g/cm³."]}, "run_times": ["r²SCAN response to a field in our DFT code, 8 runs (97 to 103 atoms): 36 to 56 s each on one H100.", "r²SCAN+rVV10 relaxation in our DFT code, 4 runs (97 to 103 atoms): 88 to 329 s each on 8 vCPUs (AMD EPYC, Intel Xeon).", "r²SCAN+rVV10 force constants in our DFT code, along moves proposed by the learned potential PET-MAD-S 1.6, 4 runs (97 to 103 atoms): 143 to 265 s each on 8 vCPUs (AMD EPYC)."]}